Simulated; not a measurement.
{"formula": "Gd4O4Se3", "space_group": "Amm2", "property": "relaxed structure and formation energy", "method": {"name": "r²SCAN", "program": "dft", "known_error": "On oxides and halides in our tests, it missed measured formation enthalpies by 0.07 eV per atom and volumes by 1% on average. Its competing phases and elements may have used any of our builds. Put on one zero, their energies agreed within 0.13 meV per atom in nine of ten, but about one magnetic run in fifty ended in another state."}, "notes": ["A learned potential took the relaxation's first steps, and DFT finished it. No distortion of lower symmetry was looked for, except any that an order of spins or orbitals brings, so the crystal may be unstable against one.", "The hull is built from a list of measured and predicted phases of these elements, in the same method. Most of those were relaxed by a learned potential and then loosely by DFT, which in a few left the potential's cell as it was.", "A label such as Gd1 counts that element's sites, in the structure's order.", "Our list of phases has no other structure of this formula, so none was compared.", "The gap in r²SCAN is typically 20 to 30% too narrow, by our tests.", "r²SCAN can choose the wrong magnetic order, or give one to a crystal that really has none."], "values": {"formation_energy_eV_per_atom": -3.04, "energy_above_hull_meV_per_atom": 0, "cohesive_energy_eV_per_atom": 6.23, "band_gap_eV": 1.56, "gap_is_direct": true, "least_direct_gap_eV": 1.56, "density_g_per_cm3": 7.52, "volume_Å3_per_atom": 18.66, "magnetic_order": "ferrimagnetic", "kind_of_order_is_decided_in_this_method": true, "net_moment_μB_per_formula_unit": 0.0, "dimensions_of_bonding": 3, "is_polar": true, "nearest_neighbours_Å": {"Gd–O": 2.24, "Se–Se": 2.47}, "neighbours": {"Gd1": "4 O (2 at 2.24 and 2 at 2.30 Å) and 2 Se at 3.08 Å [5 more Se at 3.92 to 3.98 Å]", "Gd2 and Gd3": "4 O at 2.29 to 2.35 Å and 4 Se at 3.08 to 3.23 Å", "O1": "4 Gd (2 at 2.24 and 2 at 2.30 Å)", "O2": "4 Gd (2 at 2.31 and 2 at 2.35 Å)", "O3": "4 Gd (2 at 2.29 and 2 at 2.30 Å)", "Se1": "2 Se at 2.99 Å and 6 Gd (2 at 3.08 and 4 at 3.23 Å)", "Se2": "2 Se at 2.47 and 2.99 Å and 4 Gd (2 at 3.08 and 2 at 3.09 Å)"}, "shortest_distances_of_other_pairs_Å": {"Gd–Gd": 3.58}, "lowest_mixture_of_other_formulas": [{"formula": "Gd2O2Se", "space_group": "P-3m1", "share_of_atoms": 0.909, "formation_energy_eV_per_atom": -3.336, "structure_is_from": "the Materials Project"}, {"formula": "Se", "share_of_atoms": 0.091}], "energy_above_that_mixture_meV_per_atom": -8}, "measured": ["Measured on Gd4O4Se3 (C2/m): band gap 1.46 eV (powder, diffuse reflectance).", "Measured on Gd4O4Se3 (phase not stated): density 7.35 g/cm³ (directly measured density).", "Measured on Gd4O4Se3 (phase not stated): density 7.5 g/cm³ (X-ray density)."], "structure": {"cell": {"a": 8.355, "b": 3.899, "c": 12.6}, "sites": [["Gd", "2a", 0, 0, 0], ["Gd", "2b", 0.5, 0, 0.0169], ["Gd", "4c", 0.2371, 0, 0.6801], ["O", "2a", 0, 0, 0.5869], ["O", "2b", 0.5, 0, 0.6146], ["O", "4c", 0.2444, 0, 0.0848], ["Se", "2a", 0, 0, 0.3108], ["Se", "4c", 0.3525, 0, 0.3535]], "relaxed_in": "r²SCAN", "before_relaxation": {"source": "a calculated one, made by putting other elements into a structure from the Materials Project or the Crystallography Open Database and relaxing it with the learned potential PET-OMat", "space_group": "Amm2", "cell": {"a": 8.356, "b": 3.933, "c": 12.693}, "sites": [["Gd", "2a", 0, 0, 0], ["Gd", "2b", 0.5, 0, 0.013], ["Gd", "4c", 0.2395, 0, 0.678], ["O", "2a", 0, 0, 0.5876], ["O", "2b", 0.5, 0, 0.6111], ["O", "4c", 0.2452, 0, 0.0838], ["Se", "2a", 0, 0, 0.3148], ["Se", "4c", 0.3465, 0, 0.3514]]}}, "notes_on_the_results": {"notes": ["Through its 4 O and 2 Se, Gd1 shares edges with 8 Gd, and corners with 6 Gd (Gd–O/Se–Gd 131 to 141°). Through its 4 O and 4 Se, Gd2 shares faces with 2 Gd, edges with 6 Gd, and corners with 6 Gd. Through its 4 O and 4 Se, Gd3 shares faces with 3 Gd, edges with 6 Gd, and corners with 7 Gd.", "The formation energy is relative to ferromagnetic hcp Gd, O₂ molecules and trigonal Se.", "The relaxed crystal is itself among the listed phases, one built by analogy with a form of Sm₄O₄Se₃.", "Its opposed Gd moments are equal, as in an antiferromagnet, and it counts as ferrimagnetic only because no symmetry relates their sites.", "The band gap is direct, at the zone-boundary point k = (0.5, 0, 0). Both edges of the gap belong to the spin of the negative moments. Here k is in the reciprocal axes of the conventional cell."]}, "run_times": {"relaxation_and_ground_state": ["r²SCAN single point, 6 runs (spin-polarised): from 16 s (11 atoms, 48 k-points, light settings) to 22 s (22 atoms, 24 k-points, light settings) on 4 vCPUs (AMD EPYC), summing to 2.0 min.", "r²SCAN single point, 3 runs (spin-polarised): from 11 s (22 atoms, 24 k-points, light settings) to 13 s (11 atoms, 240 k-points) on 16 vCPUs (AMD EPYC), summing to 37 s.", "r²SCAN relaxation (11 atoms, 48 k-points, spin-polarised, 6 steps): 19 s on 16 vCPUs (AMD EPYC).", "r²SCAN single point, 9 runs (spin-polarised, light settings): from 13 s (11 atoms, 48 k-points) to 37 s (22 atoms, 24 k-points) on 4 vCPUs, summing to 3.4 min.", "r²SCAN single point (22 atoms, 120 k-points, spin-polarised): 19 s on 16 vCPUs (AMD EPYC).", "r²SCAN single point with band energies (11 atoms, 240 k-points, bands at 81 k-points, spin-polarised): 36 s on 16 vCPUs (AMD EPYC).", "r²SCAN single point with band energies (11 atoms, 240 k-points, bands at 14 k-points, spin-polarised): 41 s on 4 vCPUs (Intel Xeon 6975P-C).", "Together these used 54 vCPU-minutes."]}}